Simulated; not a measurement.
{"formula": "CaCeAg2Cl8", "space_group": "P2/m", "property": "spin–orbit splittings at the band edges", "method": {"name": "r²SCAN with spin–orbit coupling", "program": "dft", "known_error": "In our tests on 11 semiconductors with no atom heavier than tellurium, r²SCAN's split-off energies were typically 5% under the measured ones (in Carrier and Wei, arXiv:cond-mat/0403409), while its gaps are usually too narrow, and its spin splittings have had only one test against measurement (Sakano et al., arXiv:1205.3005)."}, "notes": ["The bands, and so the gap, were made self-consistent with spin–orbit coupling, with no atom moved.", "The crystal has an inversion, which with time reversal keeps every level twofold, so no band's spins are split.", "Coordinates of k are in the reciprocal axes of the conventional cell.", "The remaining notes are on the crystal's structure and ground state.", "r²SCAN+rVV10 puts Cu's and Ag's filled d levels too high, so such a compound's gap is typically 1 to 2 eV too narrow, and can close."], "values": {"r²SCAN_gap_without_the_coupling_eV": 0.35, "r²SCAN_gap_with_the_coupling_eV": 0.27, "valence_top_at": "near k = (0.17, 0, 0.33)", "conduction_bottom_at": "near k = (0.17, 0.44, 0.28)", "valence_spin_splitting_meV": 0, "valence_spin_splitting_coefficient_α_eV_Å": 0, "conduction_spin_splitting_meV": 0, "conduction_spin_splitting_coefficient_α_eV_Å": 0}, "structure": {"cell": {"a": 6.105, "b": 8.142, "c": 6.38, "beta": 92.47}, "sites": [["Ag", "2i", 0, 0.2413, 0], ["Ca", "1g", 0.5, 0, 0.5], ["Ce", "1h", 0.5, 0.5, 0.5], ["Cl", "2m", 0.2403, 0, 0.158], ["Cl", "2n", 0.2371, 0.5, 0.162], ["Cl", "4o", 0.2623, 0.2598, 0.6561]], "relaxed_in": "r²SCAN+rVV10", "starting_structure": "a calculated one from the Alexandria database"}, "ground_state": {"method": "r²SCAN+rVV10", "program": "dft", "energy_above_hull_meV_per_atom": 40, "magnetic_order": "none"}, "notes_on_the_results": {"notes": ["Without the coupling, the conduction edge at the zone-boundary point k = (0.5, 0, 0) has three levels within 189 meV. With it, the second pair of levels there lies 180 meV higher than the first, and the third 267 meV higher. The closest fit to one threefold level has a split-off energy of 159 meV. That doesn't count as a value, since they may be unrelated f levels of Ce.", "Without the coupling, the valence edge isn't a threefold level that lies clear of the other bands, so it gets no split-off energy."]}, "run_times": {"this_property": ["r²SCAN single point, 2 runs (12 atoms): 15 s (36 k-points) and 25 s (120 k-points) on 4 vCPUs (AMD EPYC).", "r²SCAN single point with band energies, 2 runs (12 atoms, 72 k-points): 5 s (bands at 46 k-points) and 7 s (bands at 148 k-points) on 16 vCPUs (AMD EPYC).", "r²SCAN+SOC single point with band energies (12 atoms, 60 k-points, with a search for the band edges over many further k-points): 25 s on 16 vCPUs (Intel Xeon).", "Together these used 13 vCPU-minutes."]}}